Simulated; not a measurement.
{"formula": "Ca2Al2Sn2O9", "space_group": "Pbcn", "property": "band gap under pressure", "method": {"name": "r²SCAN, from cells of slightly less and more volume with the shape and atoms relaxed, at 0 K", "program": "dft", "known_error": "In our tests of r²SCAN on nine mostly stiff crystals without moments, the gap's dE/d ln V was on average 1.0 eV from the measured one and its dE/dP 7 meV per GPa, though a soft crystal's error per GPa can be many times that."}, "notes": ["The slopes leave out spin–orbit coupling, which can change them.", "The remaining notes are on the crystal's structure and ground state.", "The gap in r²SCAN is typically 20 to 30% too narrow, by our tests."], "values": {"gap_slope_with_pressure_meV_per_GPa": 51.0, "gap_slope_with_log_volume_eV": -6.69, "least_direct_gap_slope_with_log_volume_eV": -6.78, "hydrostatic_bulk_modulus_GPa": 131}, "structure": {"cell": {"a": 8.995, "b": 5.5, "c": 14.914}, "sites": [["Ca", "8d", 0.0669, 0.1376, 0.1459], ["Al", "8d", 0.1568, 0.3093, 0.5286], ["Sn", "8d", 0.1554, 0.3661, 0.834], ["O", "4c", 0, 0.4732, 0.25], ["O", "8d", 0.0146, 0.2279, 0.9259], ["O", "8d", 0.1618, 0.3089, 0.4095], ["O", "8d", 0.1674, 0.0353, 0.7723], ["O", "8d", 0.2271, 0.4199, 0.0717]], "relaxed_in": "r²SCAN", "starting_structure": "a measured one from the Crystallography Open Database"}, "ground_state": {"method": "r²SCAN", "program": "dft", "energy_above_hull_meV_per_atom": 0, "band_gap_eV": 3.78, "band_gap_with_spin_orbit_eV": 3.78, "magnetic_order": "none"}, "notes_on_the_results": {"notes": ["With 2% less and more volume (steps of 0.02 in ln V), and the shape and atoms relaxed, the pressure changes by +2.73 and −2.52 GPa, which is a bulk modulus of 131 GPa. Each 1% of volume changes a by 0.27%, b by 0.25% and c by 0.48%.", "The r²SCAN gap changes by +133 meV when squeezed and by −135 meV when stretched, so dE/d ln V is −6.69 eV and dE/dP is 51.0 meV per GPa.", "The least direct gap changes by +131 meV when squeezed and by −140 meV when stretched, so its dE/d ln V is −6.78 eV and its dE/dP is 51.7 meV per GPa."]}, "run_times": {"this_property": ["r²SCAN relaxation in a fixed cell, 8 runs (60 atoms, 60 k-points): from 33 s (2 steps) to 61 s (5 steps) on 16 vCPUs (AMD EPYC), summing to 6.0 min.", "r²SCAN single point with band energies, 3 runs (60 atoms, 12 k-points, bands at 25 k-points): 24 to 28 s each on 16 vCPUs (AMD EPYC), summing to 78 s.", "Together these used 2.0 vCPU-hours."]}}